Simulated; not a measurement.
{"formula": "Ba2BiO4", "space_group": "P1", "property": "point defect", "of": {"defect": "interstitial H"}, "method": {"name": "r²SCAN supercell at one k-point, searched from several starting structures in PBEsol, relaxed in VASP, given its energies by single points in our DFT code, corrected for its size, and set against HSE06's band edges", "program": "VASP 6.6.1 for the supercells' structures, with our DFT code for their energies, our DFT code for the band edges and the permittivity, and pydefect 0.10.1 for the correction", "known_error": "This sort of defect wasn't checked systematically, but donors' levels deeper than 0.1 eV were 0.4 eV from measured ones on average, and anion vacancies' 0.6 eV; formation energies were 0.5 eV off for Schottky and Frenkel pairs, nearly all in halides, and a like calculation of neutral oxygen vacancies was 0.8 eV off. All those tests but the oxygen vacancies' had VASP's energies for the supercells, and not our DFT code's. The cells weren't relaxed again in our DFT code, which would usually change the energies only slightly."}, "notes": ["Charges from +1 to −1 were calculated, in a supercell of 112 atoms whose images lie 12.4 Å apart. There, at one mean-value k-point, away from Γ, VASP relaxed eleven defect structures with PBEsol, and then, with r²SCAN, the best at each charge that the defect held. A relaxation stops, often at its first step in the second functional, once it is predicted to gain under 4 meV more in the first or 8 meV in the second, and that gain is counted. One that runs out of steps may have up to 50 meV left. The size correction (after Kumagai and Oba) uses a static permittivity of 20 to 31 by axis.", "H₂ and O₂ are taken as no richer than at 1000 K and 1 bar, and all else is at 0 K. Steam and hydrogen's other gaseous compounds are counted only as solids at 0 K, so in a crystal that hydrogen reduces easily the true formation energy is higher.", "Only its likeliest places were calculated, so a lower one may have been missed. Only the nearest neighbours are listed, so longer bonds may be left out."], "caution": "Some of these results are doubtful; see the notes after them.", "structure": {"cell": {"a": 6.223, "b": 6.202, "c": 14.113, "alpha": 102.58, "beta": 102.72, "gamma": 90.15}, "sites": [["Ba", "1a", 0, 0, 0], ["Ba", "1a", 0.0765, 0.5949, 0.2049], ["Ba", "1a", 0.2571, 0.7192, 0.4988], ["Ba", "1a", 0.3608, 0.33, 0.7046], ["Ba", "1a", 0.4715, 0.4784, 0.9981], ["Ba", "1a", 0.6008, 0.0655, 0.2035], ["Ba", "1a", 0.7262, 0.2461, 0.4979], ["Ba", "1a", 0.8286, 0.8477, 0.7054], ["Bi", "1a", 0.1631, 0.1576, 0.3516], ["Bi", "1a", 0.413, 0.9102, 0.8515], ["Bi", "1a", 0.6667, 0.6575, 0.3515], ["Bi", "1a", 0.916, 0.408, 0.8518], ["O", "1a", 0.0535, 0.4441, 0.023], ["O", "1a", 0.0491, 0.0437, 0.1922], ["O", "1a", 0.1678, 0.1463, 0.8376], ["O", "1a", 0.1688, 0.6629, 0.84], ["O", "1a", 0.2688, 0.275, 0.5112], ["O", "1a", 0.3658, 0.8406, 0.6916], ["O", "1a", 0.3941, 0.3863, 0.3307], ["O", "1a", 0.4061, 0.9184, 0.3534], ["O", "1a", 0.4531, -0.003, 0.0111], ["O", "1a", 0.63, 0.6256, 0.1806], ["O", "1a", 0.6601, 0.1586, 0.8648], ["O", "1a", 0.6593, 0.6765, 0.8617], ["O", "1a", 0.7124, 0.6956, 0.5205], ["O", "1a", 0.7844, 0.2838, 0.683], ["O", "1a", 0.9218, 0.398, 0.3492], ["O", "1a", 0.9362, 0.9281, 0.3752]], "relaxed_in": "r²SCAN", "starting_structure": "a guess, made by putting other elements into another crystal's structure, and relaxing or resizing it with learned potentials"}, "values": {"host_band_gap_eV": 0.66, "stable_charges": [1, -1], "further_charges_may_be_stable": true, "transition_levels": [{"charges": "+1/-1", "above_valence_band_eV": 0.51, "below_conduction_band_eV": 0.16}], "formation_energy_with_fermi_level_at_valence_band_top_eV": {"+1": 0.44, "-1": 1.45}, "formation_energy_with_fermi_level_in_mid_gap_eV": 0.77, "growth_for_these_energies": {"favours_the_defect": "most", "chemical_potentials_from_elements_at_0_K_eV": {"H": -1.44}, "in_equilibrium_with": ["solid Ba₃Bi₂O₆ (structure by analogy)", "solid Ba(OH)₂ from the Materials Project"]}}, "ground_state": {"method": "r²SCAN", "program": "our DFT code", "energy_above_hull_meV_per_atom": 0, "magnetic_order": "none"}, "notes_on_the_results": {"notes": ["Aligned by the mean electrostatic potential, HSE06's valence-band top lies 0.31 eV below r²SCAN's, and its conduction-band bottom 0.11 eV above r²SCAN's, whose gap is 0.25 eV with the supercell's settings. These values leave out spin–orbit coupling, which narrows the ground state's gap by 0.06 eV. Unless it is said below, a deep level stays put while those edges move, so its depth changes by that edge's shift.", "The formation energies and levels are from single points in our DFT code with r²SCAN, at the same k-point, on the structures that VASP relaxed: the perfect cell's and the defect's at charges of +1 and −1. The elements' energies are our DFT code's too, as the chemical potentials are. The structures, the spins and the orbitals that decide which states count are VASP's. So are r²SCAN's own gap and band edges above.", "The level (+1/−1) is where those two charges cross, but the charge 0 may be stable between them, since not every starting structure settled in the search for a distortion that traps its electron. The charge of −1 may not be stable at all, since the state at a charge of 0 may lie lower.", "At a charge of +1, it has 1 O at 0.97 Å. At a charge of −1, it has 1 O at 0.97 Å.", "From H₂ gas at 1000 K and 1 bar, whatever else that would form, H⁺ costs −0.29 eV with the Fermi level at the valence-band top.", "Not every starting structure settled in the search for a distortion that traps an electron at a charge of +1, so a lower state at a charge of 0 may have been missed.", "These further numbers aren't settled. With a calculated band mass of 0.41 free-electron masses, a hydrogen-like model would bind the electron at a charge of 0 by under 0.01 eV.", "H is bonded at −1 as it is at +1, so it isn't a hydride there, and the two electrons are on the host.", "The remaining notes are on the crystal's structure and ground state.", "In r²SCAN, a gap as narrow as this crystal's is often half the real one, or less."]}, "run_times": {"this_property": ["Our DFT code, r²SCAN single point (28 atoms, 24 k-points): 12 s on 16 vCPUs (AMD EPYC).", "Our DFT code, r²SCAN single point, 3 runs (1 k-point): from 87 s to 2.9 min (both of those: 113 atoms, charged cell) on 4 vCPUs (Intel Xeon), summing to 6.9 min.", "Our DFT code, HSE06 single point with band energies (28 atoms, 32 k-points, bands at 4 k-points): 8.2 min on 32 vCPUs (AMD EPYC).", "Our DFT code, r²SCAN single point with band energies (28 atoms, 50 k-points, bands at 4 k-points): 29 s on 16 vCPUs (AMD EPYC).", "Our DFT code, r²SCAN DFPT Γ-point phonons, permittivity and Born charges with their ground state (28 atoms, 50 k-points, 147-point k-mesh for the density and further k-points of its own for the field's response): 24 min on 16 vCPUs (AMD EPYC).", "pydefect, finite-size charge corrections, 12 runs: 3 to 4 s each on 4 vCPUs (AMD EPYC), summing to 38 s.", "Its runs, timed or not, include those on the perfect crystal, and any on an element, but not those behind its hull of competing phases."]}}